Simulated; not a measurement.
{"formula": "MnPdS2", "space_group": "R-3m", "property": "magnetic ground state among collinear orders", "method": {"name": "r²SCAN", "program": "dft", "known_error": "On metals of V to Ni other than oxides and halides in our tests, it told rightly whether a magnet has a net moment or is an antiferromagnet in 82 of 96, made strong magnets' net moments 14% too large on average, and gave moments to 13 of 22 that have no magnetic order. Its competing phases and elements may have used any of our builds. Put on one zero, their energies agreed within 0.13 meV per atom in nine of ten, but about one magnetic run in fifty ended in another state."}, "notes": ["The moments are spins alone, and a site's is that within a sphere whose radius is about 0.4 of its atom's shortest bond.", "Plain r²SCAN's moments in the antiferromagnetic metals that we tested were about right where the measured ones are large, but 1 to 2 μB too high where those are about 2 μB or less. Plain r²SCAN also gives moments, small or large, to many metals that have no magnetic order.", "Without a U, r²SCAN can turn an insulating sulfide or selenide with moments into a metal, as r²SCAN did GaV₄S₈ in our tests, though most such metals had no gap in HSE06 either."], "caution": "Some of these results are doubtful; see the notes after them.", "values": {"magnetic_order": "antiferromagnetic", "kind_of_order_is_decided_in_this_method": true, "net_moment_μB_per_formula_unit": 0.0, "site_moments_μB": {"Mn": [3.24, -3.24], "S": [0.08, -0.08]}, "list_of_orders": [{"order": "spins opposed in none of the Mn–Mn pairs at 3.36 Å and half at 7.47 Å", "energy_meV_per_magnetic_atom": -4.6}, {"order": "the ground state's order (spins opposed in none of the Mn–Mn pairs at 3.36 Å and all at 7.47 Å)", "energy_meV_per_magnetic_atom": -4.5}, {"order": "parallel spins", "energy_meV_per_magnetic_atom": 0}, {"order": "spins opposed in 1/3 of the Mn–Mn pairs at 3.36 Å and 1/6 at 7.47 Å", "energy_meV_per_magnetic_atom": 19.5}]}, "structure": {"cell": {"a": 3.365, "c": 21.648}, "sites": [["Mn", "3a", 0, 0, 0], ["Pd", "3b", 0, 0, 0.5], ["S", "6c", 0, 0, 0.395]], "relaxed_in": "r²SCAN", "starting_structure": "a calculated one from the Alexandria database"}, "ground_state": {"method": "r²SCAN", "program": "dft", "energy_above_hull_meV_per_atom": 214}, "notes_on_the_results": {"notes": ["By their coarse meshes of k-points, the list's energies can be several meV off.", "Spins are parallel out to 6.73 Å, and opposed in all of the Mn–Mn pairs at 7.47 Å and in all at 8.20 Å. The spins form alternating (001) layers, 7.2 Å apart.", "This is the lowest state found from eight collinear starts. The list's distances and energies, per Mn, are from rougher runs with fewer k-points, on the structure relaxed from parallel spins. With the two compared states relaxed and with the full k-points, this state lies 5.3 meV per Mn below parallel spins. The order that is lowest in the list has no final run to set against this one, so the pattern of the opposed spins is in doubt. The list leaves out further states, from +22 up."]}}